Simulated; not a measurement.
{"formula": "WCrP2", "space_group": "Imm2", "property": "altermagnetism and spin splitting", "method": {"name": "r²SCAN", "program": "dft", "known_error": "Its classing of a given order agreed with a second analysis for all 137 antiferromagnets in our tests, so it is as sure as the calculated order and structure."}, "notes": ["The values leave out spin–orbit coupling.", "The remaining notes are on the crystal's structure and ground state.", "r²SCAN puts the magnetic metals Cr, Fe and Co too low in energy beside many of their compounds, so one that has been made can seem unstable, most of all where that element is among its competing phases.", "r²SCAN can give a metal moments that are too large, or that the real one lacks, and can choose the wrong order."], "structure": {"cell": {"a": 3.216, "b": 3.192, "c": 10.755}, "sites": [["W", "2a", 0, 0, 0], ["Cr", "2b", 0, 0.5, 0.2585], ["P", "2a", 0, 0, 0.5928], ["P", "2b", 0, 0.5, 0.8294]], "relaxed_in": "r²SCAN", "starting_structure": "a calculated one from the Alexandria database"}, "values": {"is_altermagnet": false, "largest_spin_moment_within_a_sphere_μB": 2.1}, "ground_state": {"method": "r²SCAN", "program": "dft", "energy_above_hull_meV_per_atom": 91, "magnetic_order": "antiferromagnetic"}, "notes_on_the_results": {"notes": ["In the calculated order, spins are parallel out to 4.53 Å, and opposed in all of the Cr–Cr pairs at 5.84 Å and in none at 6.38 Å. The real crystal's pattern can be another.", "It isn't an altermagnet, since a translation takes one spin's atoms to the other's, which makes the two spins' bands the same at every k-point. None of the orders that were searched is one.", "The remaining notes are on the crystal's structure and ground state.", "The crystal lies 91 meV per atom above another structure of this formula, one from our own calculations in space group P6_3/mmc."]}}